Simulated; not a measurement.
{"formula": "La4Ir2F", "space_group": "Fd-3m", "property": "magnetic ground state among collinear orders", "method": {"name": "r²SCAN", "program": "dft", "known_error": "On metals with no moment on V to Ni or in an f shell in our tests, it told rightly whether a magnet has a net moment or is an antiferromagnet in 4 of 7, gave moments to 7 of 18 that have no magnetic order, and made weak magnets' moments several times too large. Its competing phases and elements may have used any of our builds. Put on one zero, their energies agreed within 0.13 meV per atom in nine of ten, but about one magnetic run in fifty ended in another state."}, "notes": ["The moments are spins alone, and a site's is that within a sphere whose radius is about 0.4 of its atom's shortest bond.", "The values with spin–orbit coupling rest on a further run, with no atom moved and the spins started along c. All the others leave it out.", "The polarisation is averaged over about 0.1 eV."], "caution": "Some of these results are doubtful; see the notes after them.", "values": {"magnetic_order": "ferromagnetic", "kind_of_order_is_decided_in_this_method": false, "net_moment_μB_per_formula_unit": 0.77, "magnetisation_T": 0.044, "site_moments_μB": {"La": 0.03}, "spin_polarisation_at_fermi_level_percent": 15, "with_spin_orbit": {"net_spin_moment_μB_per_formula_unit": 0.83}, "without_it_on_the_same_k_points": {"net_spin_moment_μB_per_formula_unit": 0.91}, "list_of_orders": [{"order": "parallel spins", "energy_meV_per_magnetic_atom": 0}, {"order": "no moments", "energy_meV_per_magnetic_atom": 6.4}]}, "structure": {"origin_choice": 2, "cell": {"a": 11.743}, "sites": [["La", "32e", 0.2452, 0.2452, 0.2452], ["Ir", "16c", 0, 0, 0], ["F", "8b", 0.375, 0.375, 0.375]], "relaxed_in": "r²SCAN", "starting_structure": "a calculated one from the Alexandria database"}, "ground_state": {"method": "r²SCAN", "program": "dft", "energy_above_hull_meV_per_atom": 24}, "notes_on_the_results": {"notes": ["By their coarse meshes of k-points, the list's energies can be several meV off.", "The magnetic order is undecided, since a rougher run with opposed spins, which are slight within the atomic spheres, ended near or below parallel spins and wasn't followed up. The values are for the lowest of the other states. DFT often gives a metal weak moments that the real one lacks, so this one's may not be real.", "No state is clearly lower than this one, of those found from seven collinear starts. The list's distances and energies, per La, are from rougher runs with fewer k-points, on the structure relaxed from parallel spins. With the two compared states relaxed and with the full k-points, the best other state lies 5.7 meV per La higher. Most of the moment lies outside the spheres of the atoms that count as magnetic, so these energies aren't couplings between those atoms' spins. One rougher run, whose opposed spins are slight within the atomic spheres, ended 3.4 meV per La above parallel spins, and isn't counted among the other states. So parallel spins may lead by less or not at all."]}}